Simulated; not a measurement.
{"formula": "RbKS", "space_group": "Pnma", "property": "lattice thermal conductivity", "of": {"temperature_K": 600}, "method": {"name": "the phonons' Boltzmann equation with three-phonon, four-phonon and isotope scattering, and wave-like tunnelling between branches, on forces from r²SCAN+rVV10", "program": "The DFT code, phono3py 4.13 and FourPhonon 1.3, with our own scripts for the force constants", "known_error": "In our tests near 300 K, some in PBEsol, crystals that were too anharmonic for this method or had imaginary modes came out at 0.3 to 4 times the measured value."}, "notes": ["The crystal is taken as perfectly ordered, and any mixing of its elements on one kind of site, as in a solid solution, would usually lower the conductivity, and greatly if their masses differ widely.", "Wavevectors q are in the reciprocal axes of the conventional cell.", "The remaining notes are on the crystal's structure and ground state.", "The gap in r²SCAN+rVV10 is typically 20 to 30% too narrow, by our tests."], "caution": "Some of these results are doubtful; see the notes after them.", "values": {"conductivity_W_per_m_K": null}, "structure": {"cell": {"a": 8.135, "b": 4.977, "c": 9.38}, "sites": [["Rb", "4c", 0.0209, 0.25, 0.1821], ["K", "4c", 0.1502, 0.25, 0.576], ["S", "4c", 0.2635, 0.25, 0.8923]], "relaxed_in": "r²SCAN+rVV10", "starting_structure": "a calculated one from the Materials Project"}, "ground_state": {"method": "r²SCAN+rVV10", "program": "dft", "energy_above_hull_meV_per_atom": 0, "magnetic_order": "none"}, "notes_on_the_results": {"notes": ["The conductivity isn't settled, since in displacements as large as thermal motion's at 600 K the cubic forces are 37.1% of the harmonic ones, and we trust force constants of the lattice at rest only up to 30%. The fitted force constants give no imaginary phonon.", "Its phonons' widths are on average 10.3% of their frequencies, where we trust this perturbation theory only up to 8%. Without four-phonon scattering, whose calculated rates are unsure once they are so high, the mean width would be 6.6%. The solution itself came to 0.57 W/(m K), as a mean over directions. That and the figures below may be far off, and count as no values. In our tests, crystals that were too anharmonic mostly came out at 0.4 to 0.9 times their measured conductivities, but CuI at 4 times. The force constants were fitted to the forces in 118 randomly displaced supercells, with Born charges found by perturbation theory with r²SCAN.", "By direction, the solution came to 0.51 W/(m K) along a, 0.56 along b and 0.63 along c.", "The heat capacity is 1.30 MJ/(m³ K). In displacements as large as classical thermal motion's, the cubic forces are 37% of the harmonic ones. The strongest bonds set that figure, which says little of a loosely held atom. Over all the modes, most of which carry little heat, the phonons' widths are on average 10.3% of their frequencies, and would be 6.6% without four-phonon scattering. Four-phonon collisions make 23% of the scattering of those that carry the heat.", "Half of the heat is carried by phonons below 33 cm⁻¹, and nine tenths below 137, in a spectrum that reaches 247. Half is carried by free paths of over 5.3 nm, in modes that hold 1.2% of the heat capacity. Half is carried by phonons that are faster than 1.7 km/s, and half by those that live longer than 3.0 ps. These medians follow whichever modes still carry the heat, so more scattering can raise them.", "By frequency, in steps of 20 cm⁻¹ from zero, the shares of the heat are 25, 35, 11, 4, 4, 5, 7, 2, 1 and 2%, with 4% above 200. By branch, counted from the lowest at each wavevector, the first 6 carry 27, 17, 23, 2, 1 and 1%, and the other 30 together 30%.", "These are the 8 modes with the largest shares of the heat on this mesh of 637 wavevectors, each with its number of equivalent wavevectors, its frequency, speed and lifetime, and their joint share: branch 3 at q = (0, 0, 1/7), ×2, 18 cm⁻¹, 3.5 km/s, 19 ps, 3.7%; branch 3 at q = (0, 1/13, 0), ×2, 19 cm⁻¹, 3.5 km/s, 15 ps, 2.9%; branch 3 at q = (1/7, 0, 1/7), ×4, 26 cm⁻¹, 3.3 km/s, 8.4 ps, 2.6%; branch 3 at q = (1/7, 0, 0), ×2, 19 cm⁻¹, 3.1 km/s, 12 ps, 2.3%; branch 3 at q = (1/7, 1/13, 1/7), ×8, 33 cm⁻¹, 3.3 km/s, 3.7 ps, 2.1%; branch 1 at q = (1/7, 1/13, 1/7), ×8, 17 cm⁻¹, 1.9 km/s, 11 ps, 2.0%; branch 1 at q = (1/7, 1/13, 0), ×4, 13 cm⁻¹, 1.7 km/s, 23 ps, 1.9%; branch 1 at q = (1/7, 0, 1/7), ×4, 14 cm⁻¹, 1.8 km/s, 19 ps, 1.8%. The modes nearest Γ also stand for the longer waves that the mesh misses, so their shares, and those of the lowest frequencies, depend on the mesh. The four-phonon rates are sampled at random, so the lifetime and share of a mode that is scattered mostly that way can be far off.", "It would be 23% higher without four-phonon scattering, the same with one isotope of each element, and the same by relaxation times, which treat every collision as resisting the flow. Tunnelling between modes gives 33% of it, or 0.19 W/(m K), which is left out of the shares of the heat above. Our own correction for the longest sound waves, which phono3py's mesh samples poorly, gives 8% of the conductivity. In grains of 100 nm, whose walls scatter every phonon, it is 0.52 W/(m K), or 91% as much. That includes 0.19 W/(m K) of tunnelling, which was calculated again with the walls' scattering added to the modes' widths. Of the heat in those grains, tunnelling aside, half is carried below 36 cm⁻¹ and nine tenths below 140, and the lowest three branches carry 62%. With tunnelling, the conductivity within such a grain is 0.47 W/(m K) along a, 0.53 along b and 0.58 along c. Tunnelling isn't calculated again for the mean values without four-phonon scattering and with one isotope of each element, but is held at 0.19 W/(m K).", "By the fitted force constants, the lowest optical mode at Γ is 53 cm⁻¹, moving the atoms mostly along c, with 96% of its kinetic energy on Rb; and the lowest mode of the waves that double the cell, at q = (0, 0, 1/2), is 35 cm⁻¹, with 63% of its kinetic energy on Rb, 21% on K and 16% on S. Under 40 cm⁻¹ the fit can be off by tens of cm⁻¹, and can hide a weak instability. A mode can be low because its atoms are heavy, so these shares needn't show which atom is held most loosely.", "At 600 K its phonons are strongly damped. Heat then also shifts their frequencies, which is left out, and can change the value by a third or more.", "A separate calculation of its harmonic spectrum, by frozen waves, found no imaginary mode at its own wavevectors.", "The remaining notes are on the crystal's structure and ground state.", "Learned potentials relaxed some other structures of this formula and put them higher, and DFT didn't calculate them, so one may still be lower."]}, "run_times": {"this_property": ["Drawing of randomly displaced supercells: 1 s on 4 vCPUs (Intel Xeon).", "r²SCAN+rVV10 single point, 122 runs: from 7 s (48 atoms, 4 k-points) to 23 s (60 atoms, 2×2×2 k-mesh) on 16 vCPUs (AMD EPYC), summing to 26 min.", "r²SCAN DFPT permittivity and Born charges with their ground state (12 atoms, 54 k-points, further k-points of its own for the field's response): 13 s on 16 vCPUs (AMD EPYC).", "phono3py and FourPhonon, phonon Boltzmann transport with three-phonon scattering and randomly sampled four-phonon processes, after a fit of force constants to given forces (12 atoms, 637 three-phonon q-points): 3.2 min on 16 vCPUs (Intel Xeon).", "Together these used 7.8 vCPU-hours."]}}